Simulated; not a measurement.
{"formula": "MgTiO3", "space_group": "R-3", "property": "Raman spectrum", "method": {"name": "harmonic modes at Γ, from force constants, Born charges and Raman tensors by perturbation theory in r²SCAN, with Placzek's formula for a powder's areas at 532 nm and 300 K, off resonance", "program": "The DFT code, with our own scripts for the modes, their symmetries and their areas", "known_error": "In our tests on 40 insulators, half of 110 measured Raman lines were met within 1.4%, and nine in ten within 7%; the line of largest area was the one that is measured strongest in 8 of 10 crystals (whose spectra we took from memory), and no efficiency was set against a measured one."}, "notes": ["Strongest means of largest area. Widths aren't calculated, and a narrow line may stand taller.", "The remaining notes are on the crystal's structure and ground state.", "In a wide-gap oxide of Ti, V, Nb, Ta, Mo or W, the gap in r²SCAN is typically 0 to 15% below the measured edge of absorption, by our tests."], "structure": {"cell": {"a": 5.054, "c": 13.879}, "sites": [["Mg", "6c", 0, 0, 0.1454], ["Ti", "6c", 0, 0, 0.356], ["O", "18f", 0.0177, 0.3717, 0.92]], "relaxed_in": "r²SCAN", "starting_structure": "a measured one from the Crystallography Open Database"}, "values": {"lines_allowed_by_symmetry": 10, "strongest_line_cm-1": 717, "strongest_line_percent_of_area": 38, "strongest_line_efficiency_1e-9_per_cm_per_sr": 370, "total_efficiency_1e-9_per_cm_per_sr": 980, "lines": [{"frequency_cm-1": 227, "symmetry": "Ag", "area_percent_of_strongest": 20, "kinetic_energy_and_motion": "Ti 76%, Mg 21%"}, {"frequency_cm-1": 287, "symmetry": "Eg", "area_percent_of_strongest": 23, "kinetic_energy_and_motion": "O 85%"}, {"frequency_cm-1": 324, "symmetry": "Eg", "area_percent_of_strongest": 33, "kinetic_energy_and_motion": "Ti 48%, O 33%, Mg 20%"}, {"frequency_cm-1": 353, "symmetry": "Eg", "area_percent_of_strongest": 24, "kinetic_energy_and_motion": "Mg 59%, O 34%"}, {"frequency_cm-1": 398, "symmetry": "Ag", "area_percent_of_strongest": 13, "kinetic_energy_and_motion": "O 97%"}, {"frequency_cm-1": 487, "symmetry": "Eg", "area_percent_of_strongest": 19, "kinetic_energy_and_motion": "O 64%, Ti 25%"}, {"frequency_cm-1": 648, "symmetry": "Eg", "area_percent_of_strongest": 14, "kinetic_energy_and_motion": "O 84%, Ti 15%; stretches Ti–O"}, {"frequency_cm-1": 717, "symmetry": "Ag", "area_percent_of_strongest": 100, "kinetic_energy_and_motion": "O 98%; stretches Ti–O"}], "other_lines_cm-1": [307, 494], "optical_modes_by_where_symmetry_allows_them": {"Raman": "5Ag + 5Eg", "infrared": "4Au + 4Eu"}, "mean_electronic_permittivity": 4.38}, "measured": ["The measured highest Raman-active phonon that isn't an LO mode is 714 cm⁻¹, at room temperature, by Raman spectroscopy, on a polycrystal (Okada et al., American Mineralogist, 2008).", "A measured frequency includes anharmonicity, which a harmonic one leaves out, and a mode that the measurement doesn't see can lie higher."], "ground_state": {"method": "r²SCAN", "program": "dft", "energy_above_hull_meV_per_atom": 0, "magnetic_order": "none"}, "notes_on_the_results": {"notes": ["Of the 10 lines, 8 are described in full. What is described has about 93% of the area, and takes in the 8 strongest.", "A separate calculation of its harmonic spectrum, by frozen waves, found no imaginary mode at its own wavevectors."]}, "run_times": {"this_property": ["r²SCAN DFPT Γ-point phonons, permittivity and Born charges with their ground state (10 atoms, 98 k-points): 79 s on 16 vCPUs (Intel Xeon).", "r²SCAN DFPT Raman tensors and χ⁽²⁾ with their ground state (10 atoms, 3×3×3 k-mesh, 4×4×4 k-mesh for the field's response in a reduced basis): 72 s on 16 vCPUs (AMD EPYC).", "Together these used 40 vCPU-minutes."]}}